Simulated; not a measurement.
{"formula": "CsLaMnTe3", "space_group": "Cmcm", "property": "refractive index and optical absorption", "method": {"name": "r²SCAN+rVV10 by independent particles, moved to HSE06's gap, without excitons, local fields, phonons or spin–orbit coupling", "program": "dft", "known_error": "We have no test on magnets, and in our tests on 54 other crystals with direct gaps over 1.2 eV, it missed the refractive index measured below the gap by 3% on average."}, "notes": ["In a magnet one shift for all transitions is crude, and those within an ion's own shell, which colour many such crystals, are missing. If p, d or f levels of Te form a band edge, spin–orbit coupling mixes them, which can brighten a weak or forbidden transition, though not one that parity forbids, and can shrink the spread between polarisations. r²SCAN+rVV10 misplaces the f levels of La, so the transitions from or to them are unreliable.", "Spin–orbit coupling, which is left out, narrows the band gap by an estimated 0.16 eV, and may move the onsets by as much.", "The onsets share the error of HSE06's gap. In our tests on eight chalcogenides of divalent manganese, HSE06 missed the measured gap by 0.3 eV on average, and was about 1 eV too narrow in the one oxide.", "The remaining notes are on the crystal's structure and ground state.", "Without a U, the gap in r²SCAN+rVV10 of a compound with moments on an open d shell can be several times too narrow.", "With spin–orbit coupling a gap in r²SCAN+rVV10 is usually too narrow, so it needn't be nearer the real one than the gap without.", "r²SCAN+rVV10 can choose the wrong magnetic order, or give one to a crystal that really has none."], "caution": "The crystal's structure or ground state is in some doubt; see the notes after the results.", "structure": {"cell": {"a": 4.607, "b": 16.521, "c": 12.246}, "sites": [["Cs", "4c", 0, 0.2582, 0.25], ["La", "4a", 0, 0, 0], ["Mn", "4c", 0, 0.5402, 0.25], ["Te", "4c", 0, 0.943, 0.25], ["Te", "8f", 0, 0.3718, 0.5636]], "relaxed_in": "r²SCAN+rVV10", "starting_structure": "a calculated one from the Open Quantum Materials Database"}, "values": {"refractive_index_at_long_wavelengths": 2.42, "electronic_permittivity": 5.88, "refractive_index_at_589_nm": 2.69, "refractive_index_at_589_nm_by_polarisation": {"along a": 2.75, "along b": 2.49, "along c": 2.81}, "birefringence_at_long_wavelengths": 0.186, "birefringence_at_589_nm": 0.322, "abbe_number": null, "onset_of_direct_absorption_at_1_per_μm_eV": 2.63, "onset_above_band_gap_eV": 0.28, "onset_of_direct_absorption_at_10_per_μm_eV": 2.79, "direct_absorption_at_589_nm_per_μm": 0, "efficiency_of_an_ideal_solar_cell_0.5_μm_thick_by_direct_absorption_percent": 9.1}, "ground_state": {"method": "r²SCAN+rVV10", "program": "dft", "energy_above_hull_meV_per_atom": 11, "magnetic_order": "antiferromagnetic"}, "notes_on_the_results": {"notes": ["Every transition is moved up by 0.60 eV, which makes the least direct gap 2.46 eV, as in HSE06. The band gap in HSE06 is 2.35 eV, and without phonons nothing is absorbed between the two.", "The transition across r²SCAN+rVV10's least direct gap is forbidden or nearly so: its Kane energy 2|p|²/m is under 0.01 eV. The first transition at that point whose mean Kane energy is 1 eV or more lies 1.48 eV higher.", "Some polarisation reaches 1 per μm at 2.61 eV, and at 2.74 eV all of them do, a spread of 0.12 eV. By axis, it is first reached at 2.64 eV along a, 2.74 eV along b and 2.61 eV along c.", "Up to 9 eV, the mean ε₂, smoothed by 0.1 eV, has peaks of 5.1 at 3.1 eV, 6.6 at 4.0 eV, 8.3 at 5.8 eV and 7.2 at 7.0 eV.", "The mean index rises by 0.3691 from 656 to 486 nm, for an Abbe number of 4.6, which doesn't count, since the crystal absorbs at or near those wavelengths.", "Sunlight (AM1.5G) offers 8.2 mA/cm² above the band gap of 2.35 eV, of which a film 500 nm thick on a mirror, with no reflection at its front, absorbs 4.9 by direct transitions. With only the radiative loss of a perfect absorber with that gap, a film's efficiency would be 9.1%.", "The remaining notes are on the crystal's structure and ground state.", "The ground state's band edges weren't searched for again with spin–orbit coupling, so its gap with that may be too wide."]}, "run_times": {"this_property": ["HSE06 single point with band energies (24 atoms, 6 k-points, bands at 8 k-points, spin-polarised): 89 s on 32 vCPUs (Intel Xeon).", "r²SCAN+rVV10 single point with independent-particle optics (24 atoms, 48 k-points, 24-point k-mesh for the optics, 390 bands, k·p interpolation between the k-points, spin-polarised): 2.7 min on 16 vCPUs (AMD EPYC).", "r²SCAN+rVV10 single point with independent-particle optics (24 atoms, 48 k-points, 1 k-point for the optics, 119 empty bands, spin-polarised): 86 s on 16 vCPUs (Intel Xeon).", "Together these used 1.9 vCPU-hours."]}}